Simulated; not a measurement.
{"step": "Al(CH3)2Cl* → Al(CH3)Cl* + CH3*", "covered_by": "PF3*, 3 in the cell, or 3.3 a nm²", "face": "CoAl(110)", "about": "Part of a network of reactions for the thermal atomic layer deposition of CoAl on itself. The slab was cut from the crystal at rev-vdW-DF2's lattice (a = 2.839 Å), and is 6.2 Å thick, with its lowest 50% of atoms held and Al and Co outermost. It's the face that NiAl and RhAl have lowest in rev-vdW-DF2, and its surface energy is 5% above that of CoAl's own lowest, (210), at the middle of the film's range of chemical potentials. In rev-vdW-DF2's tests of this slab with Cl, CO and an adatom, a finer k-mesh than the energies' moved an energy of adsorption by up to 0.02 eV (0.8%), a wider cell (where the site was the same) by 0.006 eV (0.3%), and more held layers by 0.04 eV (1.9%), where the percentages are of those energies' mean size. The clean slab has no moment in rev-vdW-DF2, but r²SCAN+rVV10 has a magnetic state that is 41 meV an atom lower, which isn't used.", "method": "Plane-wave PAW DFT in our DFT code. rev-vdW-DF2 made the structures and vibrations, from starts that learned potentials proposed, and r²SCAN+rVV10, optB88-vdW and RPBE are single points on those structures. optB88-vdW is close kin to rev-vdW-DF2, so their agreement shows little. RPBE has no dispersion, so it binds large fragments too weakly, to the slab and to each other. A star marks what is adsorbed. Energies are electronic, with no zero-point energy unless they say so. PET-MAD ran with D3 dispersion. The slab is Al32Co32, with its lowest 32 atoms held, in a cell of 0.91 nm² by 25 Å, with a dipole correction. Its k-mesh is 2×2 shifted for structures and 3×3 shifted for energies, which are extrapolated from a Gaussian smearing of 0.2 eV. Each energy had a search for lower electronic states. rev-vdW-DF2's also tested for a magnet, and the other methods have spin only where it found one. In a bond or a structure the slab's atoms are marked (s) and the layer's (l), and z is from the slab's highest atom under the layer alone. Atoms count as bonded within 1.22 times the sum of their covalent radii plus 0.1 Å, and hollows of different stacking aren't told apart. Wavenumbers are with the slab held still, so by the reduced mass the stretch of a bond to one of its atoms is too low, by up to about half where that atom is much the lighter. The layer is held still too, so the stretch of a heavy atom's bond to one of its light atoms can be several times too low. The layer's copies are spectators, and whatever the equation names is added to them. Every structure has that same count, which stay whole on the slab but are arranged anew, and its energy is taken against the layer alone, as its own search arranged it, which needn't be the lowest way. What is added can squeeze the spectators into the rest of a small cell, which can cost more than on a wide face at this coverage. Only a metal atom that is added, bare or in a complex, may bond to spectators, and not if one of its ligands is their like. Any other bond to one counts as another species, and so as another step. Whether such a layer would form, or last at a process's temperature, isn't tested here. Each reactant and product is at its lowest found, in a cell of its own with the whole layer. But Al(CH3)2Cl* was sought by landing the free molecule, so a lower form may lie behind a barrier. A path may pass through such a form, and the values still count from the given one.", "the_layer_alone_in_rev-vdW-DF2": {"copies_by_their_bonds": {"P to 1 Co": 3}}, "search": "The learned potential PET-MAD began 18 scans and 40 guesses with the bonds half made, tried tops in 80 further arrangements of the spectators, and refined the lowest. DFT tried 3 of its lowest paths, and a lower one may exist. Moves between sites, of the spectators too, are taken to be faster than the step.", "known_errors": ["Against 15 barriers of small molecules on Ru, Rh, Ir and NiAl, derived from measurements (three are those of functionals that match molecular beams, one of them RPBE), the mean absolute error was 0.41 eV (46% of the mean size) in rev-vdW-DF2, 0.50 (55%) in r²SCAN+rVV10, 0.35 (39%) in optB88-vdW and 0.16 (18%) in RPBE. On average rev-vdW-DF2 put the 7 from the gas 0.56 eV (77%) too low, the 5 splittings on the surface 0.29 eV (31%) too low and the 3 recombinations 0.28 eV (22%) too high. In rev-vdW-DF2, 29 differences between them of over 0.2 eV (0.87 on average) were 58% off, and 86% had the right sign. So rev-vdW-DF2 missed our pass mark (0.2 eV and 25%, with differences under 50% off and 85% right in sign). RPBE met it. Trends between faces are barely tested. No measured case had a halogen, a precursor or a large ligand, or was on Mo or a silicide.", "In all 26 whole reactions that were checked against tabulated enthalpies (of metal halides, carbonyls and RuO₄), all four methods put the way from the gaseous precursor to the film too far uphill, by a mean 1.6 to 1.9 eV a molecule (47% to 57% of the mean size). Their spread doesn't show this error, and how it's shared among the steps is unknown.", "That check is of clean faces. Among spectators only two values were checked, water's binding among O on Ru and CO's barrier to burning among O on Rh (with 0.44 of a layer, against the measured 0.5), and the mean absolute error was 0.18 eV (20% of the mean size) in rev-vdW-DF2, 0.33 (37%) in r²SCAN+rVV10, 0.18 (21%) in optB88-vdW and 0.27 (30%) in RPBE. These are too few for a pass.", "A lower arrangement may exist. A fragment that is no step's reactant has seldom had such a start.", "Of 161 random states and tops on covered faces, a search twice as long from another seed found one lower by over 0.1 eV for 29 (18%), by 1.12 eV at most, and only a higher one for 25. It found one for 1 of the 2 that had none.", "In 14 random cases with no spin in the narrower cells, VASP's r²SCAN+rVV10 gave the saddles' heights over their two ends within 0.008 eV of this program's on average (1.0% of their mean size), and 0.04 eV at worst."], "outcome": "The top is a saddle that was converged on DFT's forces, with a negative curvature along its mode. DFT relaxations from its two sides gave the structures before and after it. Those could stop at 0.05 eV/Å, so either may be a shelf and no true minimum.", "top_above_the_reactants_eV": {"covered": {"r²SCAN+rVV10": 0.22, "optB88-vdW": 0.17, "RPBE": 0.16}, "clean": {"r²SCAN+rVV10": 0.09, "optB88-vdW": 0.26, "RPBE": 0.33}}, "top_above_the_free_molecule_eV": {"covered": {"r²SCAN+rVV10": -1.45, "RPBE": 0.64, "signs": "differ, but only by RPBE's"}, "clean": {"r²SCAN+rVV10": -1.63, "optB88-vdW": -1.28, "RPBE": -0.2}}, "rise_of_the_top_from_the_clean_face_eV": {"optB88-vdW": 0.19, "RPBE": 0.85, "signs": "agree"}, "entrance": "PET-MAD pressed the molecule through the layer onto the slab and lifted it off in several ways, and DFT relaxed only the highest point of the lowest one or two, with the height of its centre held and springs that keep its bonds from stretching far, which can raise it. A point whose layer then moved by over 0.8 Å is passed over, so the easiest way in may be lower. It lay 4.0 Å from the slab, and at -0.35 eV against the free molecule in rev-vdW-DF2. So no clear barrier over the gas was seen, but the potential may hide one further in. The layer moved by up to 0.7 Å in that relaxation, so a point further in may lie higher.", "rates": {"about": "By transition-state theory, at kT/h over the highest in free energy of the top and the two sides, with no tunnelling, diffusion or count of equivalent paths. Where two fragments meet, a constant is per site, and is to be multiplied by both coverages. The adsorbate's atoms vibrate harmonically on a rigid slab, with imaginary modes and those under 50 cm⁻¹ raised to that, which understates the entropy of what is loosely bound. They leave out the layer's own vibrations and the entropy of its arrangements. The products apart have no energy here, so no rise to them is counted.", "°C": [200, 300, 400], "forward": {"rev-vdW-DF2_zero_point_change_to_the_top_eV": 0.0, "rev-vdW-DF2_prefactor_over_the_top_at_300_°C_per_s": "1.2e+12", "log10_rate_constant_per_s": {"rev-vdW-DF2": [10.2, 10.5, 10.8], "r²SCAN+rVV10": [9.8, 10.2, 10.4], "optB88-vdW": [10.3, 10.6, 10.8], "RPBE": [10.4, 10.7, 10.9], "range": [0.6, 0.5, 0.5], "range_without_RPBE": [0.5, 0.4, 0.4]}}, "from_the_gas": {"about": "Of an ideal gas that is trapped at every collision, and then either leaves or takes this step, on 15 sites a nm². It assumes a free way to where the path begins, which may be a ready hole in the layer, so the real chance may be orders of magnitude lower.", "collisions_per_site_and_s_at_10_Pa": [8400.0, 7600.0, 7000.0], "log10_chance_per_collision_if_the_way_in_is_free": {"rev-vdW-DF2": [0.0, 0.0, 0.0], "r²SCAN+rVV10": [0.0, 0.0, 0.0], "optB88-vdW": [0.0, 0.0, 0.0], "RPBE": [-13.9, -12.6, -11.6], "range": [13.9, 12.6, 11.6], "range_without_RPBE": [0.0, 0.0, 0.0]}}}, "in_rev-vdW-DF2": {"apart": {"Al(CH3)2Cl*": "Al to 2 Al and 1 Co; Cl to 2 Al and 1 Co", "CH3*": "C to 1 Al and 2 Co"}, "along_the_path": {"before": {"eV_against_the_top_on_the_structures_mesh": -0.14, "parting_Al1–C2_Å": 2.0, "bonded": "Al to 1 Co; Cl to 1 Co"}, "top": {"eV_against_the_top_on_the_structures_mesh": 0.0, "parting_Al1–C2_Å": 2.17, "bonded": "Al to 1 Al and 1 Co; C to 1 Al; Cl to 1 Co"}, "after": {"eV_against_the_top_on_the_structures_mesh": -0.48, "parting_Al1–C2_Å": 3.21, "bonded": "Al to 1 Al and 1 Co; C to 2 Al and 1 Co; Cl to 1 Co"}}, "at_the_top": {"bonds_to_the_slab_Å": {"Al1–Co(s)": [2.34], "Al1–Al(s)": [2.74], "C2–Al(s)": [2.34], "Cl10–Co(s)": [2.34]}, "own_bonds_Å": {"Al1–C2": 2.17, "Al1–C6": 1.96, "Al1–Cl10": 2.33}, "bader_charge_e": 0.02, "bader_charges_e": {"Al1": 2.12, "C2": -0.82, "C6": -0.71, "Cl10": -0.69}, "work_function_eV": {"the_layer_alone": 5.49, "with_it": 5.29}, "wavenumbers_cm-1": "81i 83 100 124 139 163 193 199 235 269 300 373 404 512 575 635 662 667 1176 1208 1325 1389 1399 1405 2613 2907 2935 3010 3012 3033", "to_the_nearest_spectators_Å": ["H5–F(l) 2.42", "C2–P(l) 3.27", "Cl10–P(l) 3.49"], "structure_Å": "Al1 0.00 0.00 2.05; C2 -1.82 1.18 2.22; H3 -2.57 1.92 1.82; H4 -2.36 0.70 3.05; H5 -1.08 1.86 2.69; C6 0.86 0.34 3.78; H7 1.57 -0.46 4.03; H8 1.40 1.29 3.79; H9 0.09 0.36 4.57; Cl10 -0.89 -2.14 2.28; Al(s) -1.94 0.14 0.12; Co(s) 0.53 0.10 -0.23; Co(s) -1.14 -2.21 -0.04; F(l) 0.05 4.00 2.83; P(l) -4.81 -0.11 1.99; P(l) -3.02 -4.90 2.03"}}, "notes": ["In RPBE the reactant lies above the free molecule at this structure, so barriers and rates from that state mean little there."], "doubts": ["Some of these results are doubtful; see the notes after them."], "notes_on_the_results": {"doubts": ["In rev-vdW-DF2 1 of 5 starts of Al(CH3)2Cl* on the clean face didn't stay as they were. The lowest of those became Al(CH3)Cl* + CH3*, 0.42 eV below the given state, which may be short-lived.", "On PET-MAD 31 of 112 starts of Al(CH3)2Cl* on the clean face broke up, so it may split as it lands. Its state is only the lowest that stayed whole."]}, "run_times": ["a search for a fragment's layers with the learned potential PET-MAD (96 atoms): 2,030 s on 16 vCPUs (AMD EPYC).", "anneals by molecular dynamics, and relaxations with a learned potential, and not DFT (76 atoms): 91 s on one shared H100.", "relaxations with a learned potential, and not DFT (76 atoms): 1 s on one shared H100.", "rev-vdW-DF2 relaxation of a slab in our DFT code, 5 runs (76 atoms): 34 to 167 s each on 16 vCPUs (AMD EPYC, Intel Xeon).", "rev-vdW-DF2 single point on a slab in our DFT code, with a search for lower electronic states, 4 runs (76 to 86 atoms): 20 to 1,522 s each on 16 vCPUs (AMD EPYC, Intel Xeon).", "a search for a fragment's poses with the learned potential PET-MAD (74 atoms): 1,308 s on 16 vCPUs (AMD EPYC).", "a search for a step's saddles with the learned potential PET-MAD, 2 runs (74 to 86 atoms): 1,143 to 2,428 s each on 16 vCPUs (AMD EPYC, Intel Xeon).", "a search for a fragment's poses among spectators with the learned potential PET-MAD (86 atoms): 738 s on 16 vCPUs (Intel Xeon).", "rev-vdW-DF2 search for a saddle and its ends in our DFT code, with the learned potential PET-MAD choosing the steps (86 atoms): 2,180 s on 16 vCPUs (Intel Xeon).", "r²SCAN+rVV10 single point on a slab in our DFT code, with a search for lower electronic states, 2 runs (76 to 86 atoms): 200 to 233 s each on 16 vCPUs (Intel Xeon).", "optB88-vdW single point on a slab in our DFT code, with a search for lower electronic states, 2 runs (76 to 86 atoms): 37 to 42 s each on 16 vCPUs (AMD EPYC).", "RPBE single point on a slab in our DFT code, with a search for lower electronic states, 2 runs (76 to 86 atoms): 33 to 54 s each on 16 vCPUs (AMD EPYC, Intel Xeon).", "rev-vdW-DF2 force constants of an adsorbate by finite differences in our DFT code, 2 runs (86 atoms): 330 to 738 s each on 16 vCPUs (AMD EPYC, Intel Xeon)."]}